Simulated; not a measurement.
{"formula": "In7GaO12", "space_group": "C2/c", "property": "dielectric response", "method": {"name": "r²SCAN perturbation theory, at 0 K", "program": "dft", "known_error": "In our tests against measurements, in r²SCAN, electronic permittivities of main-group and closed-shell compounds were typically 4% too high (65 crystals), and static ones under 20 were 4% off (85, mostly measured at room temperature)."}, "notes": ["The indices and the reflectance, at normal incidence, hold well below the gap and above the vibrations, and the polarisability is by Clausius and Mossotti's relation. A single permittivity is a mean over directions, and the single index and the reflectance follow from the mean electronic permittivity. The principal indices are listed lowest first, and the birefringence is their spread.", "Tensors have x along a and y in the plane of a and b, and a Born tensor is that of the atom at its site's listed position, with a row for each direction of the field. An element's sites are numbered in the structure's order.", "The listed frequencies are harmonic, at Γ and transverse, with each degenerate set given once. Stability away from Γ wasn't calculated.", "The remaining notes are on the crystal's structure and ground state.", "The gap of an oxide of Zn, Cd, In or tetravalent Sn in r²SCAN is often half the real one."], "caution": "Some of these results are doubtful; see the notes after them.", "structure": {"cell": {"a": 14.171, "b": 10.045, "c": 10.043, "beta": 134.84}, "sites": [["In", "4a", 0, 0, 0], ["In", "4e", 0, 0.2204, 0.25], ["In", "4e", 0, 0.7093, 0.25], ["In", "8f", 0.2148, 0.2512, 0.7178], ["In", "8f", 0.2446, 0.4973, 0.5299], ["Ga", "4b", 0, 0.5, 0], ["O", "8f", 0.0841, 0.3729, 0.4545], ["O", "8f", 0.098, 0.1341, 0.7419], ["O", "8f", 0.1269, 0.3665, 0.0392], ["O", "8f", 0.1336, 0.4155, 0.7617], ["O", "8f", 0.1346, 0.1396, 0.2293], ["O", "8f", 0.1398, 0.0983, 0.5065]], "relaxed_in": "r²SCAN", "starting_structure": "an ordered model of a disordered alloy, made by putting other elements into a structure from the Materials Project or the Crystallography Open Database and relaxing it with the learned potential PET-OMat"}, "values": {"static_permittivity": 10.9, "electronic_permittivity": 4.3, "ionic_permittivity": 6.6, "refractive_index": 2.07, "principal_refractive_indices": [2.073, 2.073, 2.075], "birefringence": 0.003, "reflectance_below_the_gap": 0.122, "electronic_polarisability_Å3_per_formula_unit": 31.7, "static_permittivity_tensor": [[10.8, 0, 0], [0, 10.9, 0], [0, 0, 11.0]], "electronic_permittivity_tensor": [[4.3, 0, 0], [0, 4.3, 0], [0, 0, 4.31]], "born_charges_e": [{"site": "In1", "mean": 3.28, "tensor": [[2.96, -0.44, 0.09], [-0.43, 3.29, -0.11], [-0.04, 0.08, 3.6]]}, {"site": "In2", "mean": 3.27, "tensor": [[3.04, 0, -0.19], [0, 3.23, 0], [-0.14, 0, 3.52]]}, {"site": "In3", "mean": 3.22, "tensor": [[3.5, 0, -0.06], [0, 3.18, 0], [-0.19, 0, 2.98]]}, {"site": "In4", "mean": 3.24, "tensor": [[3.17, 0.11, 0.02], [0.17, 3.41, -0.25], [0.07, -0.18, 3.15]]}, {"site": "In5", "mean": 3.24, "tensor": [[3.32, -0.22, 0.09], [-0.14, 3.11, -0.15], [0.11, -0.2, 3.3]]}, {"site": "Ga", "mean": 3.34, "tensor": [[3.67, -0.1, -0.08], [0.06, 3.33, 0.48], [0.03, 0.46, 3.03]]}, {"site": "O1", "mean": -2.18, "tensor": [[-2.07, 0.1, 0.03], [0.09, -2.39, -0.17], [0.06, -0.21, -2.08]]}, {"site": "O2", "mean": -2.17, "tensor": [[-2.09, 0.25, 0.02], [0.21, -2.38, 0], [-0.02, 0, -2.03]]}, {"site": "O3", "mean": -2.18, "tensor": [[-2.13, 0.13, -0.15], [0.18, -2.1, 0.14], [-0.19, 0.17, -2.3]]}, {"site": "O4", "mean": -2.18, "tensor": [[-2.04, 0.07, 0.13], [0.06, -2.04, -0.07], [0.16, -0.05, -2.45]]}, {"site": "O5", "mean": -2.17, "tensor": [[-2.35, -0.12, -0.17], [-0.14, -2.08, -0.09], [-0.16, -0.06, -2.08]]}, {"site": "O6", "mean": -2.17, "tensor": [[-2.38, 0.09, 0.16], [0.16, -2.05, -0.06], [0.14, -0.07, -2.06]]}], "infrared_active_frequencies_cm-1": [98, 105, 109, 115, 121, 125, 125, 133, 135, 154, 155, 155, 156, 160, 160, 180, 183, 191, 200, 211, 218, 225, 228, 239, 268, 270, 276, 300, 310, 320, 330, 335, 342, 348, 359, 367, 368, 374, 382, 385, 388, 388, 408, 409, 415, 435, 437, 464, 470, 473, 474, 517, 527, 533, 556, 557, 567, 570, 592, 595, 603, 615, 619], "permittivity_that_each_adds": [0.0, 0.0, 0.01, 0.0, 0.0, 0.0, 0.0, 0.01, 0.01, 0.01, 0.01, 0.01, 0.01, 0.01, 0.02, 0.0, 0.0, 0.01, 0.02, 0.03, 0.0, 0.04, 0.09, 0.01, 0.0, 0.01, 0.02, 0.42, 0.39, 0.63, 0.1, 0.04, 0.27, 0.89, 0.64, 0.11, 0.92, 0.16, 0.24, 0.03, 0.47, 0.19, 0.47, 0.02, 0.0, 0.07, 0.01, 0.0, 0.01, 0.01, 0.0, 0.02, 0.03, 0.03, 0.0, 0.02, 0.01, 0.01, 0.02, 0.01, 0.02, 0.0, 0.01], "other_optical_frequencies_cm-1": [108, 109, 109, 118, 120, 121, 140, 149, 150, 151, 166, 167, 201, 205, 208, 215, 215, 216, 283, 290, 296, 297, 306, 311, 317, 324, 328, 365, 370, 372, 381, 386, 392, 403, 410, 448, 456, 460, 469, 470, 474, 500, 510, 513, 513, 531, 538, 545, 590, 592, 604, 628, 636, 637], "highest_polar_longitudinal_frequency_cm-1": 629}, "ground_state": {"method": "r²SCAN", "program": "dft", "energy_above_hull_meV_per_atom": 19, "magnetic_order": "none"}, "notes_on_the_results": {"notes": ["The k-mesh may be coarse for the vibrations. It wasn't refined further, since a small error in their forces would change the static permittivity by under 4%.", "Of the 6.60 that the ions add to the mean permittivity, 0.92 comes from the vibration at 368 cm⁻¹ (kinetic energy 86% O and 12% In), 0.89 from that at 348 cm⁻¹ (87% O and 12% In) and 0.64 from that at 359 cm⁻¹ (91% O). The lowest vibration that adds 0.1 or more is at 300 cm⁻¹ (85% O), and adds 0.42. The polar vibrations' mean frequency, weighted by what each adds and taken over inverse squares, is 347 cm⁻¹. That leaves out those under 191 cm⁻¹, which together add only 0.10.", "The lowest optical vibration's kinetic energy is 92% In, and the highest one's 97% O.", "The structure's symmetry forbids piezoelectricity."]}, "run_times": {"this_property": ["r²SCAN DFPT Γ-point phonons, permittivity and Born charges with their ground state (40 atoms, 3×3×3 k-mesh, 3×3×3 k-mesh for the density and further k-points of its own for the field's response): 6.8 min on 16 vCPUs (AMD EPYC)."]}}